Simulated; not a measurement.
{"formula": "SbAs3Se6", "space_group": "P2_1/m", "property": "point defect", "of": {"defect": "Sn on Sb's site"}, "method": {"name": "r²SCAN+rVV10 supercell at one k-point, searched from several starting structures in PBEsol, corrected for its size, and set against HSE06's band edges", "program": "VASP 6.6.1, with our DFT code for the band edges and the permittivity, and pydefect 0.10.1 for the correction", "known_error": "Twenty donors' levels were 0.15 eV from measured ones on average, but the seven deeper than 0.1 eV were 0.4 off and the worst 1.4; formation energies were 0.5 eV off for Schottky and Frenkel pairs, nearly all in halides, and a like calculation of neutral oxygen vacancies was 0.8 eV off."}, "notes": ["Charges from +1 to −1 were calculated, in a supercell of 60 atoms whose images lie 11.4 Å apart. There, at one mean-value k-point, away from Γ, VASP relaxed seven defect structures with PBEsol, and then, with r²SCAN+rVV10, the best at each charge that the defect held. A relaxation stops, often at its first step in the second functional, once it is predicted to gain under 4 meV more in the first or 8 meV in the second, and that gain is counted. One that runs out of steps may have up to 50 meV left. The size correction (after Kumagai and Oba) uses a static permittivity of 16 to 118 by axis.", "Only the nearest neighbours are listed, so longer bonds may be left out.", "The remaining notes are on the crystal's structure and ground state.", "Without spin–orbit coupling, a narrow gap in r²SCAN+rVV10 of a compound of Sb, Te, Hg or Tl can be too wide as well as too narrow."], "structure": {"cell": {"a": 11.642, "b": 3.809, "c": 12.126, "beta": 107.32}, "sites": [["Sb", "2e", 0.1679, 0.25, 0.4781], ["As", "2e", 0.3645, 0.25, 0.947], ["As", "2e", 0.5882, 0.25, 0.6299], ["As", "2e", 0.9143, 0.25, 0.1488], ["Se", "2e", 0.14, 0.25, 0.9928], ["Se", "2e", 0.2532, 0.25, 0.2959], ["Se", "2e", 0.5602, 0.25, 0.8944], ["Se", "2e", 0.6041, 0.25, 0.437], ["Se", "2e", 0.7385, 0.25, 0.2149], ["Se", "2e", 0.984, 0.25, 0.6312]], "relaxed_in": "r²SCAN+rVV10", "starting_structure": "a calculated one from the Alexandria database"}, "values": {"host_band_gap_eV": 0.94, "stable_charges": [0, -1], "transition_levels": [{"charges": "0/-1", "above_valence_band_eV": 0.0, "below_conduction_band_eV": 0.94, "kind": "shallow acceptor"}], "formation_energy_with_fermi_level_at_valence_band_top_eV": {"+1": 0.8, "0": 0.67, "-1": 0.67}, "formation_energy_with_fermi_level_in_mid_gap_eV": 0.2, "growth_for_these_energies": {"favours_the_defect": "most", "chemical_potentials_from_elements_at_0_K_eV": {"Sn": -0.87, "Sb": -0.38}, "in_equilibrium_with": ["the phases into which the crystal would decompose, in its place", "elemental As", "solid As₂Se₃ from the Materials Project", "solid SnSe₂ from the Materials Project"]}}, "ground_state": {"method": "r²SCAN+rVV10", "program": "our DFT code", "energy_above_hull_meV_per_atom": 27, "magnetic_order": "none"}, "notes_on_the_results": {"notes": ["Aligned by the mean electrostatic potential, HSE06's valence-band top lies 0.15 eV below r²SCAN+rVV10's, and its conduction-band bottom 0.18 eV above r²SCAN+rVV10's, whose gap is 0.62 eV with the supercell's settings. These values leave out spin–orbit coupling, which narrows the ground state's gap by 0.02 eV. Unless it is said below, a deep level stays put while those edges move, so its depth changes by that edge's shift.", "The level (0/−1) is shallow: no deeper state of its hole was found by a search that began in PBEsol, and a hydrogen-like model with a calculated band mass of 0.56 free-electron masses binds it by under 0.01 eV. No positive state was found to be stable in the gap (though the crossing (+1/−1) lies only 0.06 eV inside the valence band).", "At a charge of −1, it has 6 Se at 2.80 to 3.24 Å, where Sb had 6 Se at 2.67 to 3.22 Å.", "At a charge of +1 it or the atoms near it can rearrange, but the best such structure that was found misses being stable by 0.13 eV where it comes nearest: it has 7 Se at 2.85 to 3.36 Å, where Sb had 6 Se at 2.67 to 3.22 Å, and lies 0.7 Å off the site, and one Se atom has moved 0.8 Å off its site.", "These energies put the crystal 27 meV per atom above its competing phases of other formulas, which is within the functional's error, so it is taken as level with them, which narrows the chemical potentials' range or fixes them.", "With the Fermi level less than 0.27 eV below the conduction-band bottom its energy is below zero, so it would form until it had pushed the Fermi level back."]}, "run_times": {"this_property": ["Our DFT code, r²SCAN single point (20 atoms, 18 k-points): 13 s on 4 vCPUs (AMD EPYC).", "Our DFT code, r²SCAN single point (20 atoms, 72 k-points): 13 s on 16 vCPUs (AMD EPYC).", "Our DFT code, r²SCAN single point with band energies, 3 runs (20 atoms, 48 k-points): from 11 s (bands at 24 k-points) to 31 s (bands at 92 k-points) on 16 vCPUs (AMD EPYC), summing to 55 s.", "Our DFT code, r²SCAN single point with band energies (20 atoms, 42 k-points, bands at 4 k-points): 30 s on 4 vCPUs (AMD EPYC).", "Our DFT code, HSE06 single point with band energies (20 atoms, 36 k-points, bands at 5 k-points): 81 min on 32 vCPUs (AMD EPYC).", "Our DFT code, r²SCAN DFPT Γ-point phonons, permittivity and Born charges with their ground state (20 atoms, 72 k-points, further k-points of its own for the field's response): 9.3 min on 16 vCPUs (AMD EPYC).", "Our DFT code, r²SCAN DFPT Γ-point phonons with their ground state (20 atoms, 320 k-points): 11 min on 16 vCPUs (AMD EPYC).", "pydefect, finite-size charge corrections, 6 runs: 2 to 3 s each on 4 vCPUs (Intel Xeon), summing to 13 s.", "Its runs, timed or not, include those on the perfect crystal, and any on an element, but not those behind its hull of competing phases."]}}